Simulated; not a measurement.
{"step": "MoF6* → MoF5* + F*", "covered_by": "CO*, 6 in the cell, or 5.3 a nm²", "face": "Mo(110)", "about": "Part of a network of reactions for the thermal atomic layer deposition of Mo on itself. The slab was cut from the crystal at rev-vdW-DF2's lattice (a = 3.149 Å), and is 6.7 Å thick, with its lowest 50% of atoms held. In rev-vdW-DF2's tests of this slab with Cl, CO and an adatom, a finer k-mesh than the energies' moved an energy of adsorption by up to 0.03 eV (1.5%), a wider cell (where the site was the same) by 0.02 eV (0.8%), and more held layers by 0.02 eV (0.9%), where the percentages are of those energies' mean size. ", "method": "Plane-wave PAW DFT in our DFT code. rev-vdW-DF2 made the structures and vibrations, from starts that learned potentials proposed, and r²SCAN+rVV10, optB88-vdW and RPBE are single points on those structures. optB88-vdW is close kin to rev-vdW-DF2, so their agreement shows little. RPBE has no dispersion, so it binds large fragments too weakly, to the slab and to each other. A star marks what is adsorbed. Energies are electronic, with no zero-point energy unless they say so. PET-MAD ran with D3 dispersion. The slab is Mo64, with its lowest 32 atoms held, in a cell of 1.12 nm² by 25 Å, with a dipole correction. Its k-mesh is 2×2 shifted for structures and 3×3 for energies, which are extrapolated from a Gaussian smearing of 0.2 eV. Each energy had a search for lower electronic states. rev-vdW-DF2's also tested for a magnet, and the other methods have spin only where it found one. In a bond or a structure the slab's atoms are marked (s) and the layer's (l), and z is from the slab's highest atom under the layer alone. Atoms count as bonded within 1.22 times the sum of their covalent radii plus 0.1 Å, and hollows of different stacking aren't told apart. Wavenumbers are with the slab held still, so by the reduced mass the stretch of a bond to one of its atoms is too low, by up to about half where that atom is much the lighter. The layer is held still too, so the stretch of a heavy atom's bond to one of its light atoms can be several times too low. The layer's copies are spectators, and whatever the equation names is added to them. Every structure has that same count, which stay whole on the slab but are arranged anew, and its energy is taken against the layer alone, as its own search arranged it, which needn't be the lowest way. What is added can squeeze the spectators into the rest of a small cell, which can cost more than on a wide face at this coverage. Only a metal atom that is added, bare or in a complex, may bond to spectators, and not if one of its ligands is their like. Any other bond to one counts as another species, and so as another step. Whether such a layer would form, or last at a process's temperature, isn't tested here. Each reactant and product is at its lowest found, in a cell of its own with the whole layer. But MoF6* was sought by landing the free molecule, so a lower form may lie behind a barrier. A path may pass through such a form, and the values still count from the given one.", "the_layer_alone_in_rev-vdW-DF2": {"copies_by_their_bonds": {"C to 3 Mo; O to 2 Mo": 3, "C to 3 Mo; O to 1 Mo": 1, "C to 1 Mo": 1, "C to 2 Mo": 1}}, "search": "The learned potential PET-MAD began 18 scans and 40 guesses with the bonds half made, tried tops in 96 further arrangements of the spectators, and refined the lowest. DFT tried 1 of its lowest paths, and a lower one may exist. Moves between sites, of the spectators too, are taken to be faster than the step.", "known_errors": ["Against 15 barriers of small molecules on Ru, Rh, Ir and NiAl, derived from measurements (three are those of functionals that match molecular beams, one of them RPBE), the mean absolute error was 0.41 eV (46% of the mean size) in rev-vdW-DF2, 0.50 (55%) in r²SCAN+rVV10, 0.35 (39%) in optB88-vdW and 0.16 (18%) in RPBE. On average rev-vdW-DF2 put the 7 from the gas 0.56 eV (77%) too low, the 5 splittings on the surface 0.29 eV (31%) too low and the 3 recombinations 0.28 eV (22%) too high. In rev-vdW-DF2, 29 differences between them of over 0.2 eV (0.87 on average) were 58% off, and 86% had the right sign. So rev-vdW-DF2 missed our pass mark (0.2 eV and 25%, with differences under 50% off and 85% right in sign). RPBE met it. Trends between faces are barely tested. No measured case had a halogen, a precursor or a large ligand, or was on Mo or a silicide.", "In all 26 whole reactions that were checked against tabulated enthalpies (of metal halides, carbonyls and RuO₄), all four methods put the way from the gaseous precursor to the film too far uphill, by a mean 1.6 to 1.9 eV a molecule (47% to 57% of the mean size). Their spread doesn't show this error, and how it's shared among the steps is unknown.", "That check is of clean faces. Among spectators only two values were checked, water's binding among O on Ru and CO's barrier to burning among O on Rh (with 0.44 of a layer, against the measured 0.5), and the mean absolute error was 0.18 eV (20% of the mean size) in rev-vdW-DF2, 0.33 (37%) in r²SCAN+rVV10, 0.18 (21%) in optB88-vdW and 0.27 (30%) in RPBE. These are too few for a pass.", "A lower arrangement may exist. A fragment that is no step's reactant has seldom had such a start.", "Of 161 random states and tops on covered faces, a search twice as long from another seed found one lower by over 0.1 eV for 29 (18%), by 1.12 eV at most, and only a higher one for 25. It found one for 1 of the 2 that had none.", "In 14 random cases with no spin in the narrower cells, VASP's r²SCAN+rVV10 gave the saddles' heights over their two ends within 0.008 eV of this program's on average (1.0% of their mean size), and 0.04 eV at worst."], "outcome": "On the lowest proposed path DFT found no saddle, and its start relaxed straight to the products. The top is no stationary point: DFT relaxed it with its reacting coordinates held where PET-MAD's path was highest, and with springs on any other bond within the adsorbate that was about to part.", "entrance": "PET-MAD pressed the molecule through the layer onto the slab and lifted it off in several ways, and DFT relaxed only the highest point of the lowest one or two, with the height of its centre held and springs that keep its bonds from stretching far, which can raise it. A point whose layer then moved by over 0.8 Å is passed over, so the easiest way in may be lower. It lay 2.6 Å from the slab, and at -0.39 eV against the free molecule in rev-vdW-DF2. So no clear barrier over the gas was seen, but the potential may hide one further in. In rev-vdW-DF2 it takes 1.1 eV/Å to hold it there, so it's on a steep slope, and the top lies elsewhere. The layer moved by up to 0.6 Å in that relaxation, so a point further in may lie higher.", "in_rev-vdW-DF2": {"apart": {"MoF6*": "F to 1 Mo (×3)"}, "along_the_path": {"top": {"eV_against_the_top_on_the_structures_mesh": 0.0, "parting_Mo1–F6_Å": 2.72, "bonded": "Mo to 4 Mo; F to 1 Mo (×3); F to 2 Mo (×2)"}, "after": {"eV_against_the_top_on_the_structures_mesh": -1.41, "parting_Mo1–F6_Å": 4.72, "bonded": "Mo to 4 Mo; F to 1 Mo (×3); F to 3 Mo (×2)"}}, "at_the_top": {"bonds_to_the_slab_Å": {"Mo1–Mo(s)": [2.57, 2.81, 2.87, 3.1], "F2–Mo(s)": [2.16], "F3–Mo(s)": [2.14], "F4–Mo(s)": [2.16, 2.21], "F5–Mo(s)": [2.15], "F6–Mo(s)": [2.08, 2.15]}, "own_bonds_Å": {"Mo1–F2": 2.02, "Mo1–F3": 2.05, "Mo1–F4": 2.43, "Mo1–F5": 1.96, "Mo1–F7": 1.88}, "bader_charge_e": -2.1, "bader_charges_e": {"Mo1": 1.76, "F4": -0.69, "F5": -0.63, "F6": -0.67, "F7": -0.56}, "work_function_eV": {"the_layer_alone": 5.74, "with_it": 6.33}, "moment_of_the_cell_μB": 0.6, "wavenumbers_cm-1": "44i 50 86 102 121 162 172 184 219 237 255 282 297 310 333 359 406 432 463 513 622", "to_the_nearest_spectators_Å": ["F6–C(l) 2.76", "F3–C(l) 2.82", "F2–C(l) 2.89"], "structure_Å": "Mo1 0.00 0.00 2.02; F2 -1.82 0.86 2.08; F3 1.57 -1.31 2.10; F4 0.33 2.37 1.64; F5 -0.97 -1.70 2.04; F6 2.46 1.08 1.59; F7 0.49 0.68 3.71; Mo(s) -0.88 -1.60 -0.11; Mo(s) -1.71 0.94 -0.08; Mo(s) 1.78 -1.49 -0.03; Mo(s) 1.05 1.12 -0.04; Mo(s) 0.04 3.62 -0.10; Mo(s) 3.80 1.06 0.00; C(l) 5.07 1.90 1.33; C(l) 3.84 -2.79 1.33; C(l) -2.40 3.69 1.86"}}, "notes": ["On the clean face, the saddle's mode hardly changes the reacting Mo–F distance, so it's mainly another motion, such as a turn, a slide or an approach to the slab.", "Past the top further bonds part, to give MoF4* + 2 F*, so the path doesn't end at the equation's products.", "The two faces' tops are bound in unlike ways, so their difference includes a change of path.", "Where a top lies below the reactants or the products, the barrier is only the rise to the higher of those."], "doubts": ["Some of these results are doubtful; see the notes after them."], "notes_on_the_results": {"doubts": ["In rev-vdW-DF2 2 of 6 starts of MoF6* didn't stay as they were. The lowest of those became MoF5* + F*, 0.31 eV below the given state, which may be short-lived."]}, "run_times": ["a search for a fragment's layers with the learned potential PET-MAD (104 atoms): 2,762 s on 16 vCPUs (AMD EPYC).", "anneals by molecular dynamics, and relaxations with a learned potential, and not DFT (76 atoms): 126 s on one shared H100.", "relaxations with a learned potential, and not DFT (76 atoms): 2 s on one shared H100.", "rev-vdW-DF2 relaxation of a slab in our DFT code, 4 runs (76 atoms): 74 to 108 s each on 16 vCPUs (AMD EPYC).", "rev-vdW-DF2 single point on a slab in our DFT code, with a search for lower electronic states, 4 runs (76 to 83 atoms): 70 to 588 s each on 16 vCPUs (AMD EPYC, Intel Xeon).", "a search for a fragment's poses with the learned potential PET-MAD (71 atoms): 204 s on 16 vCPUs (AMD EPYC).", "a search for a step's saddles with the learned potential PET-MAD, 2 runs (71 to 83 atoms): 1,930 to 2,486 s each on 16 vCPUs (AMD EPYC).", "a search for a fragment's poses among spectators with the learned potential PET-MAD (83 atoms): 803 s on 16 vCPUs (AMD EPYC).", "rev-vdW-DF2 search for a saddle and its ends in our DFT code, with the learned potential PET-MAD choosing the steps (83 atoms): 2,414 s on 16 vCPUs (AMD EPYC).", "r²SCAN+rVV10 single point on a slab in our DFT code, with a search for lower electronic states, 2 runs (76 to 83 atoms): 171 to 462 s each on 16 vCPUs (AMD EPYC).", "optB88-vdW single point on a slab in our DFT code, with a search for lower electronic states, 2 runs (76 to 83 atoms): 102 to 240 s each on 16 vCPUs (AMD EPYC, Intel Xeon).", "RPBE single point on a slab in our DFT code, with a search for lower electronic states, 2 runs (76 to 83 atoms): 45 to 420 s each on 16 vCPUs (AMD EPYC, Intel Xeon).", "rev-vdW-DF2 force constants of an adsorbate by finite differences in our DFT code, 2 runs (83 atoms): 557 to 664 s each on 16 vCPUs (AMD EPYC)."]}